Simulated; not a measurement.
{"formula": "Sr2ZnBiP", "space_group": "P2_1/m", "property": "point defect", "of": {"defect": "Al on Zn's site"}, "method": {"name": "HSE06 supercell at one k-point, with the atoms held where r²SCAN+rVV10 left them after a search in PBEsol, and corrected for its size", "program": "VASP 6.6.1, with our DFT code for the band gap and the permittivities, and pydefect 0.10.1 for the correction"}, "notes": ["Charges from +1 to −1 were calculated, in a supercell of 50 atoms whose images lie 11.2 Å apart. There, at one mean-value k-point, away from Γ, VASP relaxed eleven defect structures with PBEsol, and then, with r²SCAN+rVV10, the best at each charge that the defect held. A relaxation stops, often at its first step in the second functional, once it is predicted to gain under 4 meV more in the first or 8 meV in the second, and that gain is counted. One that runs out of steps may have up to 50 meV left. The size correction (after Kumagai and Oba) uses a static permittivity of 13 to 20 by axis.", "Only the nearest neighbours are listed, so longer bonds may be left out.", "The remaining notes are on the crystal's structure and ground state.", "Without spin–orbit coupling, the gap in r²SCAN+rVV10 of a compound of Pb, Bi or Po can be far wider than the real one, as it is in PbTe and Bi₂Te₃.", "With spin–orbit coupling a gap in r²SCAN+rVV10 is usually too narrow, so it needn't be nearer the real one than the gap without."], "caution": "Some of these results are doubtful; see the notes after them.", "structure": {"cell": {"a": 7.585, "b": 4.484, "c": 9.378, "beta": 106.74}, "sites": [["Sr", "2e", 0.1946, 0.25, 0.3932], ["Sr", "2e", 0.2259, 0.25, 0.9733], ["Zn", "2e", 0.5191, 0.25, 0.74], ["Bi", "2e", 0.6938, 0.25, 0.3014], ["P", "2e", 0.8286, 0.25, 0.8235]], "relaxed_in": "r²SCAN+rVV10", "starting_structure": "a calculated one from the Alexandria database"}, "values": {"host_band_gap_eV": 0.84, "stable_charges": [1, 0], "transition_levels": [{"charges": "+1/0", "above_valence_band_eV": null, "below_conduction_band_eV": null}]}, "ground_state": {"method": "r²SCAN+rVV10", "program": "our DFT code", "energy_above_hull_meV_per_atom": 3, "magnetic_order": "none"}, "notes_on_the_results": {"notes": ["VASP then ran HSE06 on two of the defect's structures and on the perfect cell, with the atoms held. Those are the states that were stable in r²SCAN or might become so, and the hybrid hasn't tested any other charge. The valence-band top is the perfect cell's highest level, moved by r²SCAN's step from its k-point to the true top, and the gap of 0.8 eV is HSE06's by our DFT code. These values leave out spin–orbit coupling, which narrows the ground state's gap by 0.14 eV.", "A carrier is widely spread in the hybrid. In so small a cell its exchange with itself and the size correction then make its level too deep, so that isn't settled.", "As the Fermi level rises through the gap, the defect's charge goes from +1 to 0. (+1/0) isn't settled, and came out 0.52 eV above the valence-band top and 0.32 eV below the conduction-band bottom. No negative state was found to be stable in the gap.", "Counting from the valence-band top, the study from r²SCAN+rVV10's energies, in the same gap, has (+1/0) at 0.53 eV.", "At a charge of +1, it has 1 P at 2.24 Å and 2 Bi at 2.73 Å, where Zn had 1 P at 2.25 Å and 2 Bi at 2.73 Å. At a charge of 0, with one unpaired electron, it has 1 P at 2.25 Å and 2 Bi at 2.75 Å, where Zn had 1 P at 2.25 Å and 2 Bi at 2.73 Å.", "At a charge of 0 a carrier has a wide orbital, which in so small a cell gains up to 0.09 eV too much by exchange with itself, so it may be bound that much less.", "At a charge of −1 the extra electrons spread widely from each of the search's usual starting structures that settled in PBEsol, whose conduction band lies too low. So four distorted starting structures were relaxed again at a k-point where that band lies 0.33 eV higher. The lowest structure that kept those electrons localised gave no such state back at the usual k-point, with its atoms held. A DX centre isn't ruled out."], "on_the_method": {"known_error": "Twenty donors' levels were 0.13 eV from measured ones on average, but the eight deeper than 0.1 eV were 0.3 off and the worst 1.2."}}, "run_times": {"this_property": ["Our DFT code, r²SCAN single point, 2 runs (10 atoms): 10 s (36 k-points) and 22 s (120 k-points) on 4 vCPUs (AMD EPYC).", "Our DFT code, r²SCAN single point with band energies (10 atoms, 72 k-points, bands at 134 k-points): 13 s on 16 vCPUs (AMD EPYC).", "Our DFT code, r²SCAN single point with band energies, 2 runs (10 atoms, 72 k-points): 16 s (bands at 16 k-points) and 16 s (bands at 15 k-points) on 4 vCPUs (AMD EPYC).", "Our DFT code, HSE06 single point with band energies (10 atoms, 50 k-points, bands at 1 k-point): 1.7 min on 16 vCPUs (AMD EPYC).", "Our DFT code, r²SCAN single point with band energies (10 atoms, 72 k-points, bands at 4 k-points): 19 s on 4 vCPUs (Intel Xeon).", "Our DFT code, r²SCAN DFPT Γ-point phonons, permittivity and Born charges with their ground state (10 atoms, 120 k-points, further k-points of its own for the field's response): 1.9 min on 16 vCPUs (AMD EPYC).", "pydefect, finite-size charge corrections, 12 runs: 2 s each on 4 vCPUs, summing to 24 s.", "Its runs, timed or not, include those on the perfect crystal, and the semilocal search for the defect's structures."]}}